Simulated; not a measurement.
{"formula": "TaNb2Te2Se4", "space_group": "P3m1", "property": "relaxed structure and formation energy", "method": {"name": "r²SCAN+rVV10", "program": "dft", "known_error": "On layered crystals in our tests, it missed measured formation enthalpies by 0.08 eV per atom and volumes by 1.9% on average. Its competing phases and elements may have used any of our builds. Put on one zero, their energies agreed within 0.13 meV per atom in nine of ten, but about one magnetic run in fifty ended in another state."}, "notes": ["A learned potential took the relaxation's first steps, and DFT finished it. No distortion of lower symmetry was looked for, except any that an order of spins or orbitals brings, so the crystal may be unstable against one.", "The values with spin–orbit coupling rest on a further run, with no atom moved and the spins started along c. All the others leave it out.", "The hull is built from a list of measured and predicted phases of these elements, in the same method. Most of those were relaxed by a learned potential and then loosely by DFT, which in a few left the potential's cell as it was.", "In our tests the cohesive energies of 22 transition metals missed by 0.4 eV per atom on average, and a compound carries its elements' errors in proportion.", "The states at the Fermi level are averaged over about 0.1 eV.", "A label such as Nb1 counts that element's sites, in the structure's order.", "The formation energy is relative to bcc Ta, bcc Nb, trigonal Te and trigonal Se.", "Our list of phases has no other structure of this formula, so none was compared.", "r²SCAN+rVV10 can give a metal moments that are too large, or that the real one lacks, and can choose the wrong order."], "caution": "Some of these results are doubtful; see the notes after them.", "values": {"formation_energy_eV_per_atom": -0.777, "energy_above_hull_meV_per_atom": 61, "cohesive_energy_eV_per_atom": 4.97, "band_gap_eV": 0.0, "states_at_fermi_level_per_eV_per_atom": 0.43, "unenhanced_sommerfeld_coefficient_mJ_per_K2_per_mol_of_atoms": 1.01, "density_g_per_cm3": 6.96, "volume_Å3_per_atom": 24.85, "magnetic_order": "antiferromagnetic", "kind_of_order_is_decided_in_this_method": false, "net_moment_μB_per_formula_unit": 0.0, "formation_energy_with_spin_orbit_eV_per_atom": -0.778, "band_gap_with_spin_orbit_eV": 0.0, "states_at_fermi_level_with_spin_orbit_per_eV_per_atom": 0.55, "dimensions_of_bonding": 2, "is_polar": true, "nearest_neighbours_Å": {"Nb–Se": 2.62, "Ta–Te": 2.77}, "neighbours": {"Ta": "6 Te at 2.77 Å and 6 Ta at 3.54 Å [TaTe₆ trigonal prism]", "Nb1 and Nb2": "6 Se at 2.62 to 2.63 Å and 6 Nb at 3.54 Å [NbSe₆ trigonal prism]", "Te1 and Te2": "3 Ta at 2.77 Å", "Se1, Se2, Se3 and Se4": "3 Nb at 2.62 to 2.63 Å"}, "lowest_mixture_of_other_formulas": [{"formula": "Nb5Se8", "space_group": "P6_3/mmc", "share_of_atoms": 0.361, "formation_energy_eV_per_atom": -1.054, "structure_is_by_analogy": true}, {"formula": "TaSe2", "space_group": "P6_3/mmc", "share_of_atoms": 0.333, "formation_energy_eV_per_atom": -0.938, "structure_is_from": "the Materials Project"}, {"formula": "NbTe2", "space_group": "C2/m", "share_of_atoms": 0.167, "formation_energy_eV_per_atom": -0.547, "structure_is_from": "the Materials Project"}, {"formula": "NbTe4", "space_group": "P4/ncc", "share_of_atoms": 0.139, "formation_energy_eV_per_atom": -0.385, "structure_is_from": "the Materials Project"}], "energy_above_that_mixture_meV_per_atom": 61}, "structure": {"cell": {"a": 3.537, "c": 20.641}, "sites": [["Ta", "1a", 0, 0, 0], ["Nb", "1a", 0, 0, 0.3591], ["Nb", "1b", "1/3", "2/3", 0.6707], ["Te", "1b", "1/3", "2/3", 0.091], ["Te", "1b", "1/3", "2/3", 0.9092], ["Se", "1a", 0, 0, 0.591], ["Se", "1a", 0, 0, 0.7507], ["Se", "1b", "1/3", "2/3", 0.2791], ["Se", "1b", "1/3", "2/3", 0.4388]], "relaxed_in": "r²SCAN+rVV10", "before_relaxation": {"source": "a calculated one from the Alexandria database", "space_group": "P3m1", "cell": {"a": 3.541, "c": 21.714}, "sites": [["Ta", "1a", 0, 0, 0], ["Nb", "1a", 0, 0, 0.3579], ["Nb", "1b", "1/3", "2/3", 0.6727], ["Te", "1b", "1/3", "2/3", 0.0879], ["Te", "1b", "1/3", "2/3", 0.9123], ["Se", "1a", 0, 0, 0.5962], ["Se", "1a", 0, 0, 0.7494], ["Se", "1b", "1/3", "2/3", 0.2812], ["Se", "1b", "1/3", "2/3", 0.4345]]}}, "notes_on_the_results": {"notes": ["Through its 6 Te, Ta shares edges with 6 Ta. Through its 6 Se, each Nb shares edges with 6 Nb.", "The strongest bonds, judged by their lengths, form layers, and the shortest contact between those is Se–Se at 3.75 Å.", "The magnetic order is undecided, since the lowest states are too close to rank with confidence."]}, "run_times": {"relaxation_and_ground_state": ["The learned potential PET-MAD, first guess at the structure, which DFT may not use (9 atoms): 15 s on 4 vCPUs (AMD EPYC).", "r²SCAN+rVV10 single point, 2 runs (9 atoms): 17 s (242 k-points, light settings) and 23 s (98 k-points, spin-polarised) on 4 vCPUs (AMD EPYC).", "r²SCAN+rVV10 single point, 18 runs (spin-polarised, light settings): from 9 s (18 atoms, 121 k-points) to 65 s (36 atoms, 72 k-points) on 16 vCPUs (AMD EPYC), summing to 7.4 min.", "r²SCAN+rVV10 relaxation, 4 runs (spin-polarised): from 31 s (9 atoms, 225 k-points, 6 steps) to 63 s (18 atoms, 225 k-points, 4 steps) on 16 vCPUs (AMD EPYC), summing to 2.9 min.", "r²SCAN+rVV10 single point with band energies, 2 runs (18 atoms, 225 k-points, bands at 68 k-points, spin-polarised): 52 to 66 s each on 16 vCPUs (AMD EPYC).", "r²SCAN+rVV10 single point with density of states (18 atoms, 64 k-points, 512-point k-mesh for the density of states, spin-polarised): 34 s on 16 vCPUs (AMD EPYC).", "r²SCAN+rVV10+SOC single point with density of states (18 atoms, 64 k-points, 512-point k-mesh for the density of states): 75 s on 16 vCPUs (AMD EPYC).", "Together these used 3.8 vCPU-hours."]}}